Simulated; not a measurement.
{"series": "Binding of L, with a charge of −1, to give In(III) with 5 × L, at a net charge of −2", "what_changes": "the ligand L", "about": "These values are gathered from the members' own records, and the series may have further members that aren't given here. A pair of members is compared in the methods that have both. The methods disagree on it if two put it in opposite orders, each by more than any stated margin, and it's otherwise too close to tell if one is within that margin. Signs are counted likewise. A percentage is null where the mean size is within the margin. Agreement between methods doesn't show that they're right.", "quantities": [{"quantity": "log₁₀ K of binding, with 12 outer waters", "methods_and_checks": ["Single points in def2-TZVPD and SMD water, with any CCSD(T) in a local approximation (DLPNO) and near its basis limit, on B3LYP-D4's structures and vibrations of the lowest forms that a learned potential proposed, at 25 °C. Any CCSD(T) has ωB97M-V's outer waters. All methods share their arrangements, which scatter by about 6 kJ/mol a solute, so small differences between members may be chance. Against 553 binding constants that were measured, or follow from measured constants, ωB97M-V's values with 12 outer waters were 2.5 powers of ten off on average (50% of their mean size), with a mean error of +1.8. The other methods' average misses were: PBE0-D3(BJ) 3.3, r²SCAN-D4 2.9, CCSD(T) 2.5 (on 131). Between like-charged cases that differ only in the ion or the ligand, the 2741 changes were off by 67% of their measured mean size, and 92% of the 1754 of a power of ten or more had the right sign. Within one oxidation state, the 2708 changes were off by 67% of their measured mean size, and 92% of the 1736 of a power of ten or more had the right sign. The check of ωB97M-V, whose marks were 2 powers of ten, 50% and 85%, was missed."], "members": [{"member": "chloride, as Cl⁻", "note": "[InCl₄(H₂O)₂]⁻ + Cl⁻ ⇌ [InCl₅(H₂O)]²⁻ + H₂O.", "ωB97M-V": -5.8, "PBE0-D3(BJ)": -5.9, "r²SCAN-D4": -7.2, "CCSD(T)": -5.4}, {"member": "fluoride, as F⁻", "note": "[InF₄(H₂O)₂]⁻ + F⁻ ⇌ [InF₅(H₂O)]²⁻ + H₂O.", "ωB97M-V": -0.3, "PBE0-D3(BJ)": -0.8, "r²SCAN-D4": -1.4, "CCSD(T)": 0.6}], "agreement": {"margin": 0.5, "all methods": {"on_each_member's_sign": {"agree": 1, "disagree": 1}, "on_each_pair's_order": {"agree": 1, "disagree": 0}}, "PBE0-D3(BJ) against ωB97M-V": {"on_each_member's_sign": {"agree": 1, "disagree": 0, "too_close_to_tell": 1}, "on_each_pair's_order": {"agree": 1, "disagree": 0}, "mean_difference": -0.3, "mean_absolute_difference_as_percent_of_the_mean_size": 9.8, "mean_absolute_difference_in_changes_between_members_as_percent_of_their_mean_size": 7.3}, "r²SCAN-D4 against ωB97M-V": {"on_each_member's_sign": {"agree": 1, "disagree": 0, "too_close_to_tell": 1}, "on_each_pair's_order": {"agree": 1, "disagree": 0}, "mean_difference": -1.25, "mean_absolute_difference_as_percent_of_the_mean_size": 41.0, "mean_absolute_difference_in_changes_between_members_as_percent_of_their_mean_size": 5.5}, "CCSD(T) against ωB97M-V": {"on_each_member's_sign": {"agree": 1, "disagree": 0, "too_close_to_tell": 1}, "on_each_pair's_order": {"agree": 1, "disagree": 0}, "mean_difference": 0.65, "mean_absolute_difference_as_percent_of_the_mean_size": 21.3, "mean_absolute_difference_in_changes_between_members_as_percent_of_their_mean_size": 9.1}}}, {"quantity": "log₁₀ K of binding, with no outer waters", "methods_and_checks": ["Single points in def2-TZVPD and SMD water, with any CCSD(T) in a local approximation (DLPNO) and near its basis limit, on B3LYP-D4's structures and vibrations of the lowest forms that a learned potential proposed, at 25 °C. Each species' form was chosen by ωB97M-V, allowing for outer waters, and so needn't be its lowest without them, or in another method. Against 553 binding constants that were measured, or follow from measured constants, ωB97M-V's values with no outer waters were 9.3 powers of ten off on average (185% of their mean size), with a mean error of +9.3. The other methods' average misses were: PBE0-D3(BJ) 10.0, r²SCAN-D4 10.1, LC-ωPBE-D3(BJ) 10.4, CCSD(T) 9.1 (on 188). Between like-charged cases that differ only in the ion or the ligand, the 2741 changes were off by 121% of their measured mean size, and 93% of the 1754 of a power of ten or more had the right sign. Within one oxidation state, the 2708 changes were off by 120% of their measured mean size, and 93% of the 1736 of a power of ten or more had the right sign. The check of ωB97M-V, whose marks were 2 powers of ten, 50% and 85%, was missed."], "members": [{"member": "chloride, as Cl⁻", "note": "[InCl₄(H₂O)₂]⁻ + Cl⁻ ⇌ [InCl₅(H₂O)]²⁻ + H₂O.", "ωB97M-V": 2.3, "PBE0-D3(BJ)": 2.7, "r²SCAN-D4": 2.5, "LC-ωPBE-D3(BJ)": 2.3, "CCSD(T)": 2.7}, {"member": "fluoride, as F⁻", "note": "[InF₄(H₂O)₂]⁻ + F⁻ ⇌ [InF₅(H₂O)]²⁻ + H₂O.", "ωB97M-V": 10.6, "PBE0-D3(BJ)": 10.4, "r²SCAN-D4": 11.4, "LC-ωPBE-D3(BJ)": 10.1, "CCSD(T)": 11.5}], "agreement": {"margin": 0.5, "all methods": {"on_each_member's_sign": {"agree": 2, "disagree": 0}, "on_each_pair's_order": {"agree": 1, "disagree": 0}}, "PBE0-D3(BJ) against ωB97M-V": {"on_each_member's_sign": {"agree": 2, "disagree": 0}, "on_each_pair's_order": {"agree": 1, "disagree": 0}, "mean_difference": 0.1, "mean_absolute_difference_as_percent_of_the_mean_size": 4.7, "mean_absolute_difference_in_changes_between_members_as_percent_of_their_mean_size": 7.2}, "r²SCAN-D4 against ωB97M-V": {"on_each_member's_sign": {"agree": 2, "disagree": 0}, "on_each_pair's_order": {"agree": 1, "disagree": 0}, "mean_difference": 0.5, "mean_absolute_difference_as_percent_of_the_mean_size": 7.8, "mean_absolute_difference_in_changes_between_members_as_percent_of_their_mean_size": 7.2}, "LC-ωPBE-D3(BJ) against ωB97M-V": {"on_each_member's_sign": {"agree": 2, "disagree": 0}, "on_each_pair's_order": {"agree": 1, "disagree": 0}, "mean_difference": -0.25, "mean_absolute_difference_as_percent_of_the_mean_size": 3.9, "mean_absolute_difference_in_changes_between_members_as_percent_of_their_mean_size": 6.0}, "CCSD(T) against ωB97M-V": {"on_each_member's_sign": {"agree": 2, "disagree": 0}, "on_each_pair's_order": {"agree": 1, "disagree": 0}, "mean_difference": 0.65, "mean_absolute_difference_as_percent_of_the_mean_size": 10.1, "mean_absolute_difference_in_changes_between_members_as_percent_of_their_mean_size": 6.0}}}, {"quantity": "the product's shortest bond from the centre to that ligand, in Å", "methods_and_checks": ["B3LYP-D4 in C-PCM water, with no outer waters. Each species' form was chosen by ωB97M-V, allowing for outer waters, and so needn't be its lowest without them, or in another method."], "members": [{"member": "chloride, as Cl⁻", "note": "In [InCl₅(H₂O)]²⁻.", "B3LYP-D4": 2.514}, {"member": "fluoride, as F⁻", "note": "In [InF₅(H₂O)]²⁻.", "B3LYP-D4": 2.093}]}]}